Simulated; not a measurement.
{"formula": "BaAu2F12", "space_group": "P-4m2", "property": "Seebeck coefficient against doping and temperature", "of": {"carriers": "electrons"}, "method": {"name": "Boltzmann equation at a constant relaxation time, on HSE06's bands with spin–orbit coupling, as our own script fitted them to its levels and r²SCAN's", "program": "The DFT code and BoltzTraP2 26.3.1", "known_error": "In our only tests with gaps over 1 eV in r²SCAN, on three oxides and TiCoSb, whose gaps reach 2.2 eV, it fell short of all 14 measured coefficients, typically by a third."}, "notes": ["BoltzTraP2 interpolated the bands from 63 k-points that symmetry leaves distinct, and misses further points near the edges by about 1 meV.", "Each mass is that of one parabolic band with as many electrons and the same conductivity or Seebeck coefficient.", "The values without an axis are for grains of all orientations side by side.", "While one sign of carrier conducts, the coefficient depends on how the relaxation time changes with energy, and not on its length. The second set of values has scattering in proportion to the density of states, which in doped crystals missed measurements by more, nearly always falling short, and sometimes had the wrong sign.", "The highest power factor is sought among the dopings of 10¹⁷ to 10²¹ per cm³ that give the coefficient the carriers' own sign, and leave the Fermi level within 0.5 eV of the gap.", "Doping only moves the Fermi level in the static crystal's bands, which is crude at 10²¹ per cm³. Phonon drag and polarons are left out, and whether the crystal can be so doped or so heated isn't calculated.", "The remaining notes are on the crystal's structure and ground state.", "In our tests on compounds of Rh, Ir, Pd, Pt or Au with oxygen or a halogen, the gap in r²SCAN+rVV10 was typically 30 to 50% narrower than HSE06's, which may itself be too wide."], "values": {"net_doping_per_cm3": [1e+18, 1e+19, 1e+20, 1e+21], "seebeck_coefficient_microvolt_per_K": {"300 K": [-634, -436, -247, -93], "600 K": [-725, -526, -330, -142], "900 K": [-767, -568, -370, -176]}, "seebeck_coefficient_with_scattering_by_density_of_states_microvolt_per_K": {"300 K": [-548, -351, -167, -45], "600 K": [-655, -457, -262, -88], "900 K": [-712, -514, -317, -128]}, "seebeck_coefficient_by_axis_microvolt_per_K": {"a": {"300 K": [-626, -429, -240, -93], "600 K": [-726, -528, -332, -148], "900 K": [-771, -573, -375, -181]}, "c": {"300 K": [-639, -442, -251, -93], "600 K": [-724, -525, -328, -137], "900 K": [-764, -565, -367, -171]}}, "conductivity_over_relaxation_time_1e18_per_ohm_m_s": {"300 K": [0.017, 0.17, 1.6, 14], "600 K": [0.013, 0.13, 1.2, 10], "900 K": [0.0089, 0.089, 0.88, 7.6]}, "conductivity_over_relaxation_time_by_axis_1e18_per_ohm_m_s": {"a": {"300 K": [0.011, 0.11, 1.1, 8.4], "600 K": [0.0081, 0.08, 0.79, 6.7], "900 K": [0.0058, 0.058, 0.57, 5.0]}, "c": {"300 K": [0.028, 0.28, 2.8, 24], "600 K": [0.022, 0.22, 2.1, 18], "900 K": [0.015, 0.15, 1.5, 13]}}, "fermi_level_above_the_conduction_band_bottom_eV": {"300 K": [-0.12, -0.06, 0.01, 0.1], "600 K": [-0.31, -0.19, -0.07, 0.07], "900 K": [-0.53, -0.35, -0.17, 0.02]}, "conductivity_mass_in_electron_masses": {"300 K": [1.7, 1.7, 1.7, 2.1], "600 K": [2.2, 2.2, 2.3, 2.7], "900 K": [3.2, 3.2, 3.2, 3.7]}, "seebeck_mass_in_electron_masses": {"300 K": [3.0, 3.0, 3.1, 3.3], "600 K": [3.0, 3.0, 3.0, 2.8], "900 K": [2.8, 2.8, 2.8, 2.6]}, "highest_power_factor_over_relaxation_time_1e10_W_per_m_K2_s": {"300 K": 14, "600 K": 22, "900 K": 24}, "doping_at_that_power_factor_per_cm3": {"300 K": 5e+20, "600 K": 6e+20, "900 K": 8e+20}, "seebeck_coefficient_at_that_power_factor_microvolt_per_K": {"300 K": -139, "600 K": -178, "900 K": -192}, "gap_of_these_bands_eV": 3.91}, "structure": {"cell": {"a": 6.223, "c": 6.505}, "sites": [["Ba", "1a", 0, 0, 0], ["Au", "2g", 0, 0.5, 0.2818], ["F", "2g", 0, 0.5, 0.5722], ["F", "2g", 0, 0.5, 0.9858], ["F", "8l", 0.2075, 0.2735, 0.2735]], "relaxed_in": "r²SCAN+rVV10", "starting_structure": "a guess, made by putting other elements into another crystal's structure, and relaxing or resizing it with learned potentials"}, "ground_state": {"method": "r²SCAN+rVV10", "program": "dft", "energy_above_hull_meV_per_atom": 20, "magnetic_order": "none"}, "notes_on_the_results": {"notes": ["The bands are r²SCAN's, corrected by a fit to HSE06's own levels at 36 k-points. Near the edges the fit misses a point that is left out of it by about 1 meV, on average.", "The bands have a gap of 3.91 eV, against a gap of 2.30 eV in r²SCAN with spin–orbit coupling.", "Within 0.3 eV of their bottom, the conduction bands have minima at M (one valley), at Γ (one valley, 0.01 eV higher) and at M (one valley, 0.06 eV higher). Valleys with a barrier of under 15 meV between them count as one.", "The remaining notes are on the crystal's structure and ground state.", "The crystal lies 20 meV per atom above another structure of this formula, one built by analogy with a form of BaSb₂F₁₂, in space group P1."]}, "run_times": {"this_property": ["r²SCAN single point, 2 runs (15 atoms): 15 s (36 k-points) and 25 s (150 k-points) on 4 vCPUs (AMD EPYC).", "r²SCAN single point with band energies, 3 runs (15 atoms, 36 k-points): from 14 s (bands at 7 k-points) to 33 s (bands at 46 k-points) on 4 vCPUs (AMD EPYC), summing to 64 s.", "r²SCAN+SOC single point with band energies, 4 runs (15 atoms, 36 k-points): from 9 s (bands at 10 k-points) to 32 s (bands at 57 k-points) on 16 vCPUs (AMD EPYC), summing to 69 s.", "Gaussian-process model of a hybrid's correction to the bands, 3 runs: 1 s each on 4 vCPUs (Intel Xeon), summing to 3 s.", "HSE06+SOC single point with band energies, 3 runs (15 atoms, 3×3×3 k-mesh, light settings): from 1.7 min (bands at 9 k-points) to 2.7 min (bands at 12 k-points) on 16 vCPUs (AMD EPYC), summing to 6.5 min.", "BoltzTraP2, band interpolation and Boltzmann transport (15 atoms, 20 bands, 63 irreducible k-points): 5 s on 4 vCPUs (AMD EPYC).", "BoltzTraP2, band interpolation and search for valleys (15 atoms, 20 bands, 63 irreducible k-points): 2 s on 4 vCPUs (AMD EPYC).", "Together these used 2.2 vCPU-hours."]}}